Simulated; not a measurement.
{"formula": "NaCa2IO6", "space_group": "P2_1/c", "property": "point defect", "of": {"defect": "interstitial Ca"}, "method": {"name": "HSE06 supercell at one k-point, with the atoms held where r²SCAN left them after a search in PBEsol, and corrected for its size", "program": "VASP 6.6.1, with our DFT code for the band gap and the permittivities, and pydefect 0.10.1 for the correction"}, "notes": ["Charges from +2 to 0 were calculated, in a supercell of 80 atoms whose images lie 11.0 Å apart. There, at one mean-value k-point, away from Γ, VASP relaxed seven defect structures with PBEsol, and then, with r²SCAN, the best at each charge that the defect held. A relaxation stops, often at its first step in the second functional, once it is predicted to gain under 4 meV more in the first or 8 meV in the second, and that gain is counted. One that runs out of steps may have up to 50 meV left. The size correction (after Kumagai and Oba) uses a static permittivity of 8.8 to 12.4 by axis.", "Only its likeliest places were calculated, so a lower one may have been missed. Only the nearest neighbours are listed, so longer bonds may be left out.", "The remaining notes are on the crystal's structure and ground state.", "The gap in r²SCAN is typically 20 to 30% too narrow, by our tests."], "caution": "Some of these results are doubtful; see the notes after them.", "structure": {"cell": {"a": 5.517, "b": 5.797, "c": 9.566, "beta": 124.07}, "sites": [["Na", "2a", 0, 0, 0], ["Ca", "4e", 0.2246, 0.0593, 0.7436], ["I", "2d", 0.5, 0, 0.5], ["O", "4e", 0.1769, 0.1749, 0.4543], ["O", "4e", 0.2636, 0.7333, 0.4276], ["O", "4e", 0.3933, 0.0565, 0.2789]], "relaxed_in": "r²SCAN", "starting_structure": "a calculated one from the Materials Project"}, "values": {"host_band_gap_eV": 4.89, "stable_charges": null, "transition_levels": [{"charges": "+2/0", "above_valence_band_eV": null, "below_conduction_band_eV": null}]}, "ground_state": {"method": "r²SCAN", "program": "our DFT code", "energy_above_hull_meV_per_atom": 0, "magnetic_order": "none"}, "notes_on_the_results": {"notes": ["VASP then ran HSE06 on two of the defect's structures and on the perfect cell, with the atoms held. Those are the states that were stable in r²SCAN or might become so, and the hybrid hasn't tested any other charge. The valence-band top is the perfect cell's highest level, moved by r²SCAN's step from its k-point to the true top, and the gap of 4.9 eV is HSE06's by our DFT code. These values leave out spin–orbit coupling, which hardly changes the ground state's gap.", "As the Fermi level rises through the gap, the defect's charge seems to go from +2 to 0. (+2/0) isn't settled: at a charge of +1, the search for a trapped electron found only one that has at most a quarter of its orbital on any one atom, and whose depth this method can't give. Such a carrier can still be a small polaron that one atom shares with its neighbours. By r²SCAN or r²SCAN+rVV10, with the self-interaction taken out, most that we examined had over two thirds of their orbital on seven atoms. Whatever that state's energy, the charges +2 and 0 cross 3.74 eV above the valence-band top and 1.15 eV below the conduction-band bottom. The charge of 0 may not be stable at all, since the state at a charge of +1 may lie lower. No negative state was found to be stable in the gap.", "Counting from the valence-band top, the study from r²SCAN's energies, in the same gap, has (+2/0) unsettled at 3.66 eV. Not all of that study's levels are settled.", "At a charge of +2, it has 5 O at 2.18 to 2.59 Å, and one Na atom has moved 1.9 Å away from it. At a charge of 0, it has 5 O at 2.13 to 2.53 Å, and one Na atom has moved 1.4 Å away from it.", "No run was made at a negative charge, since the search stops where PBEsol shows no level of the defect's own for more electrons, so such a state isn't ruled out.", "HSE06 often makes so wide a gap too narrow, by a few tenths of an eV or, in the widest, by over 2 eV, so levels may lie further from one edge or both than is given, and one just inside the true gap may be missed."], "on_the_method": {"known_error": "This sort of defect wasn't checked systematically, but donors' levels deeper than 0.1 eV were 0.3 eV from measured ones on average, and anion vacancies' 0.5 eV."}}, "run_times": {"this_property": ["Our DFT code, r²SCAN single point (20 atoms, 36 k-points): 14 s on 4 vCPUs (Intel Xeon).", "Our DFT code, HSE06 single point with band energies (20 atoms, 24 k-points, bands at 3 k-points): 67 s on 16 vCPUs (Intel Xeon).", "Our DFT code, r²SCAN single point with band energies (20 atoms, 72 k-points, bands at 4 k-points): 19 s on 4 vCPUs (Intel Xeon).", "Our DFT code, r²SCAN DFPT Γ-point phonons, permittivity and Born charges with their ground state (20 atoms, 36 k-points, further k-points of its own for the field's response): 41 s on 16 vCPUs (AMD EPYC).", "pydefect, finite-size charge corrections, 16 runs: 2 to 4 s each on 4 vCPUs (AMD EPYC), summing to 49 s.", "Its runs, timed or not, include those on the perfect crystal, and the semilocal search for the defect's structures."]}}